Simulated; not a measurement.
{"formula": "CaMg14MnO16", "space_group": "P4/mmm", "property": "refractive index and optical absorption", "method": {"name": "r²SCAN+U by independent particles, moved to HSE06's gap, without excitons, local fields, phonons or spin–orbit coupling", "program": "dft", "known_error": "We have no test on magnets, and in our tests on 54 other crystals with direct gaps over 1.2 eV, it missed the refractive index measured below the gap by 3% on average."}, "notes": ["In a magnet one shift for all transitions is crude, and those within an ion's own shell, which colour many such crystals, are missing.", "The onsets share the error of HSE06's gap. We have no test on such salts of divalent manganese, and in our tests on ten ionic halides without moments, to which it gave 4 to 6 eV, HSE06 was 1.1 to 2.6 eV narrower than the measured band gap.", "The remaining notes are on the crystal's structure and ground state.", "In our tests on oxides of divalent Mn or Ni, the gap in r²SCAN with a U was mostly too narrow, by up to 1.8 eV.", "r²SCAN+U can choose the wrong magnetic order, or give one to a crystal that really has none."], "structure": {"cell": {"a": 8.527, "c": 4.287}, "sites": [["Ca", "1a", 0, 0, 0], ["Mg", "2f", 0, 0.5, 0], ["Mg", "4j", 0.2523, 0.2523, 0], ["Mg", "4m", 0.2558, 0, 0.5], ["Mg", "4o", 0.2485, 0.5, 0.5], ["Mn", "1c", 0.5, 0.5, 0], ["O", "1b", 0, 0, 0.5], ["O", "1d", 0.5, 0.5, 0.5], ["O", "2e", 0, 0.5, 0.5], ["O", "4k", 0.2504, 0.2504, 0.5], ["O", "4l", 0.2629, 0, 0], ["O", "4n", 0.245, 0.5, 0]], "relaxed_in": "r²SCAN+U (U = 1.7 eV on Mn)", "starting_structure": "a calculated one from the Materials Project"}, "values": {"refractive_index_at_long_wavelengths": 1.73, "electronic_permittivity": 3.01, "refractive_index_at_589_nm": 1.75, "refractive_index_at_589_nm_by_polarisation": {"across c": 1.75, "along c": 1.76}, "birefringence_at_long_wavelengths": 0.011, "birefringence_at_589_nm": 0.012, "abbe_number": 56, "onset_of_direct_absorption_at_1_per_μm_eV": 5.42, "onset_above_band_gap_eV": 1.33, "onset_of_direct_absorption_at_10_per_μm_eV": 6.61, "direct_absorption_at_589_nm_per_μm": 0, "efficiency_of_an_ideal_solar_cell_0.5_μm_thick_by_direct_absorption_percent": 0.0}, "ground_state": {"method": "r²SCAN+U", "program": "dft", "energy_above_hull_meV_per_atom": 43, "magnetic_order": "antiferromagnetic"}, "notes_on_the_results": {"notes": ["Every transition is moved up by 0.80 eV, which makes the least direct gap 4.25 eV, as in HSE06. The band gap in HSE06 is 4.09 eV, and without phonons nothing is absorbed between the two. The calculated cell, of 64 atoms, is nearly 32 copies of a smaller one, whose bands it folds together, so the least direct gap here may be an indirect gap of that smaller cell.", "The transition across r²SCAN+U's least direct gap is forbidden or nearly so: its Kane energy 2|p|²/m is under 0.01 eV. The first transition at that point whose mean Kane energy is 1 eV or more lies 1.64 eV higher.", "Direct absorption that is under 1 per μm, but can still matter in a thick piece, begins at the least direct gap of 4.25 eV.", "Some polarisation reaches 1 per μm at 5.42 eV, and each has done so by 5.89 eV. But they don't all reach it at once until 6.08 eV. By axis, it is first reached at 5.42 eV across c and 5.88 eV along c.", "Up to 11 eV, the mean ε₂, smoothed by 0.1 eV, has a peak of 4.2 at 10.2 eV."]}, "run_times": {"this_property": ["HSE06 single point with band energies (64 atoms, 8 k-points, bands at 3 k-points, spin-polarised): 31 s on 32 vCPUs (AMD EPYC).", "r²SCAN+U single point with independent-particle optics (64 atoms, 54 k-points, 434 bands, k·p interpolation between the k-points, spin-polarised): 2.2 min on 16 vCPUs (AMD EPYC).", "r²SCAN+U single point with independent-particle optics (64 atoms, 54 k-points, 1 k-point for the optics, 109 empty bands, spin-polarised): 53 s on 16 vCPUs (AMD EPYC).", "Together these used 65 vCPU-minutes."]}}